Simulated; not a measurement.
{"formula": "CsRbNpBr6", "space_group": "P-31c", "property": "refractive index and optical absorption", "method": {"name": "r²SCAN+rVV10 by independent particles, moved to HSE06's gap, without excitons, local fields, phonons or spin–orbit coupling", "program": "dft", "known_error": "We have no test on magnets, and in our tests on 54 other crystals with direct gaps over 1.2 eV, it missed the refractive index measured below the gap by 3% on average."}, "notes": ["In a magnet one shift for all transitions is crude, and those within an ion's own shell, which colour many such crystals, are missing. With Np, spin–orbit coupling could lower the edge by anything from almost nothing to about 1.2 eV, and no value from this spectrum is corrected for that. If p, d or f levels of Np form a band edge, spin–orbit coupling mixes them, which can brighten a weak or forbidden transition, though not one that parity forbids. r²SCAN+rVV10 misplaces the f levels of Np, so the transitions from or to them are unreliable.", "Spin–orbit coupling, which is left out, splits a partly filled f shell, and may change the gap and this spectrum markedly.", "The onsets share the error of HSE06's gap. We have no test on such magnets, and in our tests on four magnetic dioxides of actinides HSE06 missed the measured gap by 0.3 eV on average.", "The remaining notes are on the crystal's structure and ground state.", "A partly filled 5f shell has several states in r²SCAN, and a calculation can end in one that is up to 0.1 eV per atom above the lowest, with another gap and another ranking of the magnetic orders.", "The ground state's moments on neptunium are the spins alone, without the orbital moments that spin–orbit coupling brings. The real moments on neptunium, and their order, may be quite different, or they may vanish.", "r²SCAN puts the filled 5f levels of neptunium too high and the empty ones too low, so the real gap may be much wider than r²SCAN's, as it was by 1.5 to 2 eV in our tests of three dioxides.", "With spin–orbit coupling a gap in r²SCAN+rVV10 is usually too narrow, so it needn't be nearer the real one than the gap without.", "r²SCAN+rVV10 can choose the wrong magnetic order, or give one to a crystal that really has none."], "caution": "The crystal's structure or ground state is in some doubt; see the notes after the results.", "structure": {"cell": {"a": 8.627, "c": 11.539}, "sites": [["Cs", "2c", "1/3", "2/3", 0.25], ["Rb", "2b", 0, 0, 0], ["Np", "2d", "2/3", "1/3", 0.25], ["Br", "12i", 0.0759, 0.3978, 0.6136]], "relaxed_in": "r²SCAN+rVV10", "starting_structure": "a calculated one from the Alexandria database"}, "values": {"refractive_index_at_long_wavelengths": 1.74, "electronic_permittivity": 3.01, "refractive_index_at_589_nm": 1.78, "refractive_index_at_589_nm_by_polarisation": {"across c": 1.79, "along c": 1.77}, "birefringence_at_long_wavelengths": 0.014, "birefringence_at_589_nm": 0.012, "abbe_number": 20, "onset_of_direct_absorption_at_1_per_μm_eV": 3.01, "onset_above_band_gap_eV": 0.06, "onset_of_direct_absorption_at_10_per_μm_eV": 4.49, "direct_absorption_at_589_nm_per_μm": 0, "efficiency_of_an_ideal_solar_cell_0.5_μm_thick_by_direct_absorption_percent": 3.2}, "ground_state": {"method": "r²SCAN+rVV10", "program": "dft", "energy_above_hull_meV_per_atom": 74, "magnetic_order": "ferromagnetic", "kind_of_order_is_decided_in_this_method": false}, "notes_on_the_results": {"notes": ["Every transition is moved up by 1.30 eV, which makes the least direct gap 2.95 eV, as in HSE06. That is also its band gap.", "The transition across r²SCAN+rVV10's least direct gap, at Γ, is weak: its Kane energy 2|p|²/m is 0.01 eV, as a mean over polarisations. Several states lie at each end, and the Kane energy is summed over those at one end. The first transition at that point whose mean Kane energy is 1 eV or more lies 2.64 eV higher.", "The polarisations' onsets lie close together: their spread, from where one reaches 1 per μm to where all do, is 0.01 eV.", "Up to 10 eV, the mean ε₂, smoothed by 0.1 eV, has peaks of 0.19 at 3.1 eV, 0.60 at 3.7 eV, 3.9 at 6.0 eV and 3.3 at 7.6 eV.", "Sunlight (AM1.5G) offers 2.1 mA/cm² above the band gap of 2.95 eV, of which a film 500 nm thick on a mirror, with no reflection at its front, absorbs 1.3. With only the radiative loss of a perfect absorber with that gap, a film's efficiency would be 3.2%.", "The remaining notes are on the crystal's structure and ground state.", "The magnetic order is undecided, since the lowest states are too close to rank with confidence. The spins lie 7.6 Å or more apart and hardly couple, so they would be paramagnetic at all but the lowest temperatures.", "The gap depends on the order: in r²SCAN+rVV10 and on the same k-points, another state, with opposed spins and no net moment, has a gap that is 0.11 eV wider."]}, "run_times": {"this_property": ["HSE06 single point with band energies (18 atoms, 12 k-points, bands at 3 k-points, spin-polarised): 4.9 min on 16 vCPUs (Intel Xeon).", "HSE06 single point with band energies (18 atoms, 12 k-points, bands at 3 k-points, spin-polarised): 3.3 min on 32 vCPUs (Intel Xeon).", "PBEsol+U single point, 2 runs (18 atoms, 3 k-points, spin-polarised): 24 to 26 s each on 4 vCPUs (Intel Xeon).", "PBEsol+U search for the lowest filling of the orbitals (18 atoms, 3 k-points, spin-polarised, light settings): 2.7 min on 4 vCPUs (Intel Xeon).", "r²SCAN+rVV10 single point with independent-particle optics, 2 runs (18 atoms, 81 k-points, spin-polarised): 1.8 min (1 k-point for the optics, 64 empty bands) and 12 min (147 empty bands, k·p interpolation between the k-points) on 16 vCPUs (Intel Xeon).", "Together these used 7.1 vCPU-hours."]}}